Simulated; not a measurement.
{"formula": "Y2Mn3Sb3O14", "space_group": "C2/m", "property": "magnetic ground state among collinear orders", "method": {"name": "r²SCAN+U (U = 1.7 eV on Mn)", "program": "dft", "known_error": "On oxides and halides with a U in our tests, it told rightly whether a magnet has a net moment or is an antiferromagnet in 158 of 184, missed measured ordered moments by 0.3 μB on average, and gave an order to 10 of 11 that really have none. Its competing phases and elements may have used any of our builds. Put on one zero, their energies agreed within 0.13 meV per atom in nine of ten, but about one magnetic run in fifty ended in another state."}, "notes": ["The moments are spins alone, and a site's is that within a sphere whose radius is about 0.4 of its atom's shortest bond.", "A label such as Mn1 counts that element's sites, in the structure's order.", "The values with spin–orbit coupling rest on a further run, with no atom moved and the spins started along c. All the others leave it out.", "In our tests on oxides of divalent Mn or Ni, the gap in r²SCAN with a U was mostly too narrow, by up to 1.8 eV."], "caution": "Some of these results are doubtful; see the notes after them.", "values": {"magnetic_order": "ferrimagnetic", "kind_of_order_is_decided_in_this_method": false, "net_moment_μB_per_formula_unit": 4.0, "magnetisation_T": 0.18, "site_moments_μB": {"Mn1": 4.19, "Mn2": -4.33, "Mn3": 3.38, "O3": 0.05}, "with_spin_orbit": {"sizes_of_spin_moments_μB": {"Mn": {"from": 3.37, "to": 4.32}}, "net_spin_moment_μB_per_formula_unit": 4.0}, "without_it_on_the_same_k_points": {"sizes_of_spin_moments_μB": {"Mn": {"from": 3.37, "to": 4.33}}, "net_spin_moment_μB_per_formula_unit": 4.0}, "list_of_orders": [{"order": "spins opposed in all of the Mn1–Mn2 pairs at 3.60 Å, all of the Mn2–Mn3 pairs at 3.63 Å and all of the Mn1–Mn3 pairs at 5.06 Å", "energy_meV_per_magnetic_atom": -3.7}, {"order": "spins opposed in all of the Mn1–Mn2 pairs at 3.60 Å, half of the Mn2–Mn3 pairs at 3.63 Å and half of the Mn1–Mn3 pairs at 5.06 Å", "energy_meV_per_magnetic_atom": -2.9}, {"order": "the ground state's order (spins opposed in all of the Mn1–Mn2 pairs at 3.60 Å, all of the Mn2–Mn3 pairs at 3.63 Å and none of the Mn1–Mn3 pairs at 5.06 Å)", "energy_meV_per_magnetic_atom": -2.9}, {"order": "parallel spins", "energy_meV_per_magnetic_atom": 0}]}, "structure": {"cell": {"a": 12.189, "b": 7.268, "c": 7.208, "beta": 123.96}, "sites": [["Y", "4e", 0.25, 0.25, 0], ["Mn", "2a", 0, 0, 0], ["Mn", "2c", 0, 0, 0.5], ["Mn", "2d", 0, 0.5, 0.5], ["Sb", "2b", 0, 0.5, 0], ["Sb", "4f", 0.25, 0.25, 0.5], ["O", "4i", 0.1163, 0, 0.8695], ["O", "4i", 0.1732, 0, 0.4385], ["O", "4i", 0.4072, 0, 0.1445], ["O", "8j", 0.123, 0.294, 0.1759], ["O", "8j", 0.1287, 0.304, 0.5887]], "relaxed_in": "r²SCAN+U (U = 1.7 eV on Mn)", "starting_structure": "a calculated one from the Alexandria database"}, "ground_state": {"method": "r²SCAN+U", "program": "dft", "energy_above_hull_meV_per_atom": 9}, "notes_on_the_results": {"notes": ["By their coarse meshes of k-points, the list's energies can be several meV off.", "The magnetic order is undecided, since the lowest states are too close to rank with confidence. One of them has opposed spins and no net moment, and the values are for another. Spins are opposed in all of the Mn1–Mn2 pairs at 3.60 Å and in all of the Mn2–Mn3 pairs at 3.63 Å.", "No state is clearly lower than this one, of those found from 16 collinear starts. The list's distances and energies, per Mn, are from rougher runs with fewer k-points, on the structure relaxed from parallel spins. With the full k-points, and relaxed only where that promised a gain, this state lies 2.9 meV per Mn below parallel spins. Relaxing this order promised next to no gain, so its structure is the one to which the parallel start relaxed. The gap depends on the order: in r²SCAN+U and on the same k-points, another state, with opposed spins and no net moment, has a gap that is 0.08 eV wider. The list leaves out further states, from −2.6 up.", "The electrons with a U may settle in several states, and this is the lowest that a search found in this cell."]}}